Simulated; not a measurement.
{"formula": "WMoS4", "space_group": "Cmm2", "property": "Seebeck coefficient against doping and temperature", "of": {"carriers": "electrons"}, "method": {"name": "Boltzmann equation at a constant relaxation time, on r²SCAN's bands with spin–orbit coupling and without rVV10", "program": "The DFT code and BoltzTraP2 26.3.1"}, "notes": ["BoltzTraP2 interpolated the bands from 298 k-points that symmetry leaves distinct, and misses further points near the edges by about 2 meV.", "Each mass is that of one parabolic band with as many electrons and the same conductivity or Seebeck coefficient. Those are of the electrons alone, and count the undoped crystal's own among them.", "The values without an axis are for grains of all orientations side by side.", "While one sign of carrier conducts, the coefficient depends on how the relaxation time changes with energy, and not on its length. The second set of values has scattering in proportion to the density of states, which in doped crystals missed measurements by more, nearly always falling short, and sometimes had the wrong sign.", "Doping only moves the Fermi level in the static crystal's bands, which is crude at 10²¹ per cm³. Phonon drag and polarons are left out, and whether the crystal can be so doped or so heated isn't calculated."], "caution": "Some of these results are doubtful; see the notes after them.", "structure": {"cell": {"a": 3.179, "b": 12.644, "c": 5.488}, "sites": [["W", "2a", 0, 0, 0], ["Mo", "2b", 0, 0.5, 0.4978], ["S", "4e", 0, 0.1233, 0.3318], ["S", "4e", 0, 0.3769, 0.833]], "relaxed_in": "r²SCAN+rVV10", "starting_structure": "a calculated one from the Open Quantum Materials Database"}, "values": {"net_doping_per_cm3": [1e+18, 1e+19, 1e+20, 1e+21], "seebeck_coefficient_microvolt_per_K": {"300 K": [-538, -347, -191, -77], "600 K": [-687, -490, -300, -136], "900 K": [-685, -554, -359, -176]}, "seebeck_coefficient_with_scattering_by_density_of_states_microvolt_per_K": {"300 K": [-416, -226, -81, -39], "600 K": [-558, -361, -183, -70], "900 K": [-415, -442, -254, -103]}, "seebeck_coefficient_by_axis_microvolt_per_K": {"a": {"300 K": [-544, -353, -198, -76], "600 K": [-691, -493, -302, -133], "900 K": [-684, -553, -357, -173]}, "b": {"300 K": [-515, -322, -163, -75], "600 K": [-664, -468, -281, -140], "900 K": [-657, -548, -356, -185]}, "c": {"300 K": [-555, -363, -205, -79], "600 K": [-698, -501, -309, -136], "900 K": [-703, -558, -362, -176]}}, "conductivity_over_relaxation_time_1e18_per_ohm_m_s": {"300 K": [0.038, 0.38, 3.7, 35], "600 K": [0.035, 0.35, 3.5, 32], "900 K": [0.034, 0.32, 3.1, 29]}, "conductivity_over_relaxation_time_by_axis_1e18_per_ohm_m_s": {"a": {"300 K": [0.041, 0.41, 4.1, 41], "600 K": [0.04, 0.4, 4.0, 38], "900 K": [0.039, 0.36, 3.6, 33]}, "b": {"300 K": [0.035, 0.34, 3.1, 21], "600 K": [0.026, 0.26, 2.5, 21], "900 K": [0.024, 0.22, 2.2, 20]}, "c": {"300 K": [0.037, 0.37, 3.9, 42], "600 K": [0.039, 0.39, 3.9, 38], "900 K": [0.039, 0.37, 3.6, 34]}}, "undoped_seebeck_coefficient_microvolt_per_K": {"600 K": -52, "900 K": -32}, "undoped_seebeck_coefficient_with_scattering_by_density_of_states_microvolt_per_K": {"600 K": 507, "900 K": 438}, "undoped_seebeck_coefficient_by_axis_microvolt_per_K": {"a": {"600 K": -53, "900 K": -33}, "b": {"600 K": 105, "900 K": 96}, "c": {"600 K": -186, "900 K": -137}}, "undoped_conductivity_over_relaxation_time_1e18_per_ohm_m_s": {"600 K": 0.00022, "900 K": 0.013}, "undoped_conductivity_over_relaxation_time_by_axis_1e18_per_ohm_m_s": {"a": {"600 K": 0.00025, "900 K": 0.015}, "b": {"600 K": 0.00019, "900 K": 0.011}, "c": {"600 K": 0.00022, "900 K": 0.014}}, "undoped_carriers_of_each_sign_per_cm3": {"600 K": 3100000000000000.0, "900 K": 2e+17}, "fermi_level_above_the_conduction_band_bottom_eV": {"300 K": [-0.08, -0.02, 0.06, 0.19], "600 K": [-0.24, -0.12, 0.0, 0.17], "900 K": [-0.44, -0.26, -0.08, 0.13]}, "conductivity_mass_in_electron_masses": {"300 K": [0.75, 0.75, 0.76, 0.81], "600 K": [0.8, 0.8, 0.81, 0.88], "900 K": [0.89, 0.89, 0.9, 0.97]}, "seebeck_mass_in_electron_masses": {"300 K": [1.4, 1.5, 1.9, 2.7], "600 K": [2.2, 2.3, 2.4, 2.7], "900 K": [2.5, 2.5, 2.5, 2.6]}, "highest_power_factor_over_relaxation_time_1e10_W_per_m_K2_s": {"300 K": 22, "600 K": 59, "900 K": 91}, "doping_at_that_power_factor_per_cm3": {"300 K": 6e+20, "600 K": 1e+21, "900 K": 1e+21}, "seebeck_coefficient_at_that_power_factor_microvolt_per_K": {"300 K": -105, "600 K": -138, "900 K": -176}, "gap_of_these_bands_eV": 1.04}, "ground_state": {"method": "r²SCAN+rVV10", "program": "dft", "energy_above_hull_meV_per_atom": 3, "magnetic_order": "none"}, "notes_on_the_results": {"notes": ["The undoped crystal's own electrons and holes change the coefficient by 10 μV/K or more up to 10¹⁸ per cm³ at 900 K, and the second set's often at heavier doping and lower temperature too. Those values hang on the gap, and on giving electrons and holes the same relaxation time. r²SCAN usually makes a gap too narrow. HSE06 gives these bands a gap of 1.49 eV.", "The bands have a gap of 1.04 eV, against a gap of 1.09 eV without spin–orbit coupling.", "Within 0.3 eV of their bottom, the conduction bands have minima at a point near k = (0.2, 0, 0.5) (2 valleys, with one spin), at a point near k = (0.35, 0, 0) (2 valleys, with one spin, 0.03 eV higher), at a point near k = (0.19, 0.01, 0.5) (2 valleys, with one spin, 0.07 eV higher), at a point near k = (0.33, 0, 0) (2 valleys, with one spin, 0.08 eV higher) and further off at other points. Here k is in the reciprocal axes of the conventional cell. Valleys with a barrier of under 15 meV between them count as one. Where the coupling parts the spins, a valley that is named for a point may lie beside it.", "The undoped values hang on the gap, and the coefficient above all on the assumption that electrons and holes have the same relaxation time. At 600 and 900 K the two sets disagree even in its sign, so the bands alone don't settle it. At 600 K they hold only for a perfect crystal, since a real one's defects can outnumber so few carriers. At 600 K the coefficient can be tens of μV/K off, since the sums count no state over 18 kT from the Fermi level. At 300 K the gap is too wide for the sums to give them.", "The highest power factor is sought among the dopings of 10¹⁷ to 10²¹ per cm³ that give the coefficient the carriers' own sign, and leave the Fermi level within 0.5 eV of the gap. At 900 K it is still rising at one of those limits.", "The remaining notes are on the crystal's structure and ground state.", "At its size, the gap in r²SCAN+rVV10 is typically 20 to 40% too narrow, by our tests, and can be under half the real one."], "on_the_method": {"known_error": "In our only tests with gaps over 1 eV in r²SCAN, on three oxides and TiCoSb, whose gaps reach 2.2 eV, it fell short of all 14 measured coefficients, typically by a third."}}, "run_times": {"this_property": ["r²SCAN single point, 2 runs (6 atoms): 5 s (120 k-points) and 9 s (360 k-points) on 4 vCPUs (AMD EPYC).", "r²SCAN single point with band energies, 3 runs (6 atoms, 120 k-points): from 6 s (bands at 35 k-points) to 8 s (bands at 29 k-points) on 4 vCPUs (AMD EPYC), summing to 22 s.", "r²SCAN+SOC single point with band energies, 3 runs (6 atoms, 120 k-points): from 9 s (bands at 45 k-points) to 19 s (bands at 213 k-points) on 16 vCPUs (AMD EPYC), summing to 40 s.", "BoltzTraP2, band interpolation and Boltzmann transport (6 atoms, 12 bands, 298 irreducible k-points): 9 s on 4 vCPUs (AMD EPYC).", "BoltzTraP2, band interpolation and search for valleys (6 atoms, 12 bands, 298 irreducible k-points): 6 s on 4 vCPUs (AMD EPYC).", "Together these used 14 vCPU-minutes."]}}